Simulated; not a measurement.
{"step": "NH3* → NH2* + H*", "covered_by": "C2H5*, 6 in the cell, or 5.9 a nm²", "face": "Ru(0001)", "about": "Part of a network of reactions for the thermal atomic layer deposition of Ru on itself. The slab was cut from the crystal at rev-vdW-DF2's lattice (a = 2.711, c = 4.276 Å), and is 6.4 Å thick, with its lowest 50% of atoms held. In rev-vdW-DF2's tests of this slab with Cl, CO and an adatom, a finer k-mesh than the energies' moved an energy of adsorption by up to 0.01 eV (0.5%), a wider cell (where the site was the same) by 0.01 eV (0.6%), and more held layers by 0.07 eV (3.3%), where the percentages are of those energies' mean size.", "method": "Plane-wave PAW DFT in our DFT code. rev-vdW-DF2 made the structures and vibrations, from starts that learned potentials proposed, and r²SCAN+rVV10, optB88-vdW and RPBE are single points on those structures. optB88-vdW is close kin to rev-vdW-DF2, so their agreement shows little. RPBE has no dispersion, so it binds large fragments too weakly, to the slab and to each other. A star marks what is adsorbed. Energies are electronic, with no zero-point energy unless they say so. PET-MAD ran with D3 dispersion. The slab is Ru64, with its lowest 32 atoms held, in a cell of 1.02 nm² by 25 Å, with a dipole correction. Its k-mesh is 2×2 shifted for structures and 3×3 shifted for energies, which are extrapolated from a Gaussian smearing of 0.2 eV. Each energy had a search for lower electronic states. rev-vdW-DF2's also tested for a magnet, and the other methods have spin only where it found one. In a bond or a structure the slab's atoms are marked (s) and the layer's (l), and z is from the slab's highest atom under the layer alone. Atoms count as bonded within 1.22 times the sum of their covalent radii plus 0.1 Å, and hollows of different stacking aren't told apart. Wavenumbers are with the slab held still, so by the reduced mass the stretch of a bond to one of its atoms is too low, by up to about half where that atom is much the lighter. The layer is held still too, so the stretch of a heavy atom's bond to one of its light atoms can be several times too low. The layer's copies are spectators, and whatever the equation names is added to them. Every structure has that same count, which stay whole on the slab but are arranged anew, and its energy is taken against the layer alone, as its own search arranged it, which needn't be the lowest way. What is added can squeeze the spectators into the rest of a small cell, which can cost more than on a wide face at this coverage. Only a metal atom that is added, bare or in a complex, may bond to spectators, and not if one of its ligands is their like. Any other bond to one counts as another species, and so as another step. Whether such a layer would form, or last at a process's temperature, isn't tested here. Each reactant and product is at its lowest found, in a cell of its own with the whole layer.", "the_layer_alone_in_rev-vdW-DF2": {"copies_by_their_bonds": {"C to 3 Ru; H to 1 Ru": 2, "C to 1 Ru": 2, "C to 3 Ru; H to 1 Ru (×2)": 1, "C to 2 Ru; H to 1 Ru": 1}}, "search": "The learned potential PET-MAD began 18 scans and 40 guesses with the bonds half made, tried tops in 64 further arrangements of the spectators, and refined the lowest. DFT tried 3 of its lowest paths, and a lower one may exist. Moves between sites, of the spectators too, are taken to be faster than the step.", "known_errors": ["Against 15 barriers of small molecules on Ru, Rh, Ir and NiAl, derived from measurements (three are those of functionals that match molecular beams, one of them RPBE), the mean absolute error was 0.41 eV (46% of the mean size) in rev-vdW-DF2, 0.50 (55%) in r²SCAN+rVV10, 0.35 (39%) in optB88-vdW and 0.16 (18%) in RPBE. On average rev-vdW-DF2 put the 7 from the gas 0.56 eV (77%) too low, the 5 splittings on the surface 0.29 eV (31%) too low and the 3 recombinations 0.28 eV (22%) too high. In rev-vdW-DF2, 29 differences between them of over 0.2 eV (0.87 on average) were 58% off, and 86% had the right sign. So rev-vdW-DF2 missed our pass mark (0.2 eV and 25%, with differences under 50% off and 85% right in sign). RPBE met it. Trends between faces are barely tested. No measured case had a halogen, a precursor or a large ligand, or was on Mo or a silicide.", "That check is of clean faces. Among spectators only two values were checked, water's binding among O on Ru and CO's barrier to burning among O on Rh (with 0.44 of a layer, against the measured 0.5), and the mean absolute error was 0.18 eV (20% of the mean size) in rev-vdW-DF2, 0.33 (37%) in r²SCAN+rVV10, 0.18 (21%) in optB88-vdW and 0.27 (30%) in RPBE. These are too few for a pass.", "A lower arrangement may exist. A fragment that is no step's reactant has seldom had such a start.", "Of 161 random states and tops on covered faces, a search twice as long from another seed found one lower by over 0.1 eV for 29 (18%), by 1.12 eV at most, and only a higher one for 25. It found one for 1 of the 2 that had none.", "In 14 random cases with no spin in the narrower cells, VASP's r²SCAN+rVV10 gave the saddles' heights over their two ends within 0.008 eV of this program's on average (1.0% of their mean size), and 0.04 eV at worst."], "outcome": "The top is a saddle that was converged on DFT's forces, with a negative curvature along its mode. DFT relaxations from its two sides gave the structures before and after it. Those could stop at 0.05 eV/Å, so either may be a shelf and no true minimum.", "top_above_the_reactants_eV": {"covered": {"rev-vdW-DF2": 1.19, "r²SCAN+rVV10": 1.27, "optB88-vdW": 1.18, "RPBE": 1.34, "range": "0.16 eV, 13% of their mean size (0.09 eV without RPBE)"}, "clean": {"rev-vdW-DF2": 1.21, "r²SCAN+rVV10": 1.24, "optB88-vdW": 1.27, "RPBE": 1.36}}, "top_above_the_free_molecule_eV": {"covered": {"rev-vdW-DF2": 0.7, "r²SCAN+rVV10": 0.65, "optB88-vdW": 0.71, "RPBE": 1.53, "range": "0.88 eV, 98% of their mean size (0.06 eV without RPBE)", "signs": "agree"}, "clean": {"rev-vdW-DF2": 0.03, "r²SCAN+rVV10": -0.06, "optB88-vdW": 0.1, "RPBE": 0.72}}, "top_above_the_products_eV": {"covered": {"rev-vdW-DF2": 1.32, "r²SCAN+rVV10": 1.42, "optB88-vdW": 1.35, "RPBE": 1.28, "range": "0.14 eV, 10% of their mean size (0.10 eV without RPBE)"}, "clean": {"rev-vdW-DF2": 1.39, "r²SCAN+rVV10": 1.48, "optB88-vdW": 1.39, "RPBE": 1.38}}, "reaction_energy_eV": {"covered": {"rev-vdW-DF2": -0.12, "r²SCAN+rVV10": -0.15, "optB88-vdW": -0.17, "RPBE": 0.06, "range": "0.23 eV, 184% of their mean size (0.05 eV without RPBE)", "signs": "differ, but only by RPBE's"}, "clean": {"rev-vdW-DF2": -0.18, "r²SCAN+rVV10": -0.24, "optB88-vdW": -0.12, "RPBE": -0.01}}, "rise_of_the_top_from_the_clean_face_eV": {"rev-vdW-DF2": 0.67, "r²SCAN+rVV10": 0.71, "optB88-vdW": 0.61, "RPBE": 0.81, "range": "0.20 eV, 29% of their mean size (0.10 eV without RPBE)", "signs": "agree"}, "rates": {"about": "By transition-state theory, at kT/h over the highest in free energy of the top and the two sides, with no tunnelling, diffusion or count of equivalent paths. Where two fragments meet, a constant is per site, and is to be multiplied by both coverages. The adsorbate's atoms vibrate harmonically on a rigid slab, with imaginary modes and those under 50 cm⁻¹ raised to that, which understates the entropy of what is loosely bound. They leave out the layer's own vibrations and the entropy of its arrangements.", "°C": [200, 300, 400], "forward": {"rev-vdW-DF2_zero_point_change_to_the_top_eV": -0.26, "rev-vdW-DF2_prefactor_over_the_top_at_300_°C_per_s": "9.2e+12", "log10_rate_constant_per_s": {"rev-vdW-DF2": [3.0, 4.8, 6.1], "r²SCAN+rVV10": [2.2, 4.1, 5.5], "optB88-vdW": [3.1, 4.9, 6.2], "RPBE": [1.4, 3.5, 5.0], "range": [1.7, 1.4, 1.2], "range_without_RPBE": [0.9, 0.8, 0.7]}}, "backward": {"rev-vdW-DF2_zero_point_change_to_the_top_eV": -0.11, "rev-vdW-DF2_prefactor_over_the_top_at_300_°C_per_s": "4.0e+13", "log10_rate_constant_per_s": {"rev-vdW-DF2": [0.7, 3.0, 4.7], "r²SCAN+rVV10": [-0.4, 2.1, 3.9], "optB88-vdW": [0.3, 2.7, 4.5], "RPBE": [1.1, 3.4, 5.0], "range": [1.5, 1.3, 1.1], "range_without_RPBE": [1.1, 0.9, 0.8]}}, "from_the_gas": {"about": "Of an ideal gas that is trapped at every collision, and then either leaves or takes this step, on 15 sites a nm². It assumes a free way to where the path begins, which may be a ready hole in the layer, so the real chance may be orders of magnitude lower.", "collisions_per_site_and_s_at_10_Pa": [20000.0, 18000.0, 16000.0], "log10_chance_per_collision_if_the_way_in_is_free": {"rev-vdW-DF2": [-8.9, -7.8, -6.9], "r²SCAN+rVV10": [-8.4, -7.3, -6.6], "optB88-vdW": [-9.1, -7.9, -7.1], "RPBE": [-17.8, -15.1, -13.2], "range": [9.4, 7.8, 6.6], "range_without_RPBE": [0.7, 0.6, 0.5]}}}, "in_rev-vdW-DF2": {"apart": {"NH3*": "N to 1 Ru", "H*": "H to 3 Ru", "NH2*": "N to 2 Ru"}, "along_the_path": {"before": {"eV_against_the_top_on_the_structures_mesh": -1.05, "parting_N1–H4_Å": 1.02, "bonded": "N to 1 Ru"}, "top": {"eV_against_the_top_on_the_structures_mesh": 0.0, "parting_N1–H4_Å": 1.51, "bonded": "N to 1 Ru; H to 1 Ru"}, "after": {"eV_against_the_top_on_the_structures_mesh": -1.26, "parting_N1–H4_Å": 2.87, "bonded": "N to 2 Ru; H to 3 Ru"}}, "at_the_top": {"bonds_to_the_slab_Å": {"N1–Ru(s)": [2.08], "H4–Ru(s)": [1.93]}, "own_bonds_Å": {"N1–H2": 1.02, "N1–H3": 1.02}, "bader_charge_e": -0.27, "bader_charges_e": {"N1": -1.04, "H2": 0.35, "H3": 0.35, "H4": 0.07}, "work_function_eV": {"the_layer_alone": 3.65, "with_it": 3.65}, "wavenumbers_cm-1": "1267i 201 214 272 365 461 630 664 1084 1444 3370 3498", "to_the_nearest_spectators_Å": ["H2–H(l) 1.87", "H3–H(l) 2.20", "H3–H(l) 2.23"], "structure_Å": "N1 0.00 0.00 2.02; H2 0.71 -0.47 2.58; H3 -0.92 -0.06 2.45; H4 0.15 1.28 1.23; Ru(s) 0.14 -0.16 -0.06; H(l) 2.41 -1.19 2.90; H(l) -3.01 0.16 1.78; H(l) -1.52 -2.20 2.36"}}, "notes": ["In RPBE the reactant lies above the free molecule at this structure, so barriers and rates from that state mean little there."], "run_times": ["a search for a fragment's layers with the learned potential PET-MAD (141 atoms): 2,943 s on 16 vCPUs (AMD EPYC).", "anneals by molecular dynamics, and relaxations with a learned potential, and not DFT (106 atoms): 96 s on one shared H100.", "relaxations with a learned potential, and not DFT (106 atoms): 2 s on one shared H100.", "rev-vdW-DF2 relaxation of a slab in our DFT code, 4 runs (106 atoms): 75 to 113 s each on 16 vCPUs (AMD EPYC).", "rev-vdW-DF2 single point on a slab in our DFT code, with a search for lower electronic states, 3 runs (106 to 110 atoms): 28 to 298 s each on 16 vCPUs (AMD EPYC).", "a search for a fragment's poses with the learned potential PET-MAD (68 atoms): 71 s on 16 vCPUs (AMD EPYC).", "a search for a step's saddles with the learned potential PET-MAD, 2 runs (68 to 110 atoms): 505 to 762 s each on 16 vCPUs (AMD EPYC).", "a search for a fragment's poses among spectators with the learned potential PET-MAD (110 atoms): 398 s on 16 vCPUs (AMD EPYC).", "rev-vdW-DF2 search for a saddle and its ends in our DFT code, with the learned potential PET-MAD choosing the steps (110 atoms): 994 s on 16 vCPUs (AMD EPYC).", "r²SCAN+rVV10 single point on a slab in our DFT code, with a search for lower electronic states, 2 runs (106 to 110 atoms): 167 to 183 s each on 16 vCPUs (AMD EPYC).", "optB88-vdW single point on a slab in our DFT code, with a search for lower electronic states, 2 runs (106 to 110 atoms): 52 to 99 s each on 16 vCPUs (AMD EPYC, Intel Xeon).", "RPBE single point on a slab in our DFT code, with a search for lower electronic states, 2 runs (106 to 110 atoms): 40 to 46 s each on 16 vCPUs (AMD EPYC).", "rev-vdW-DF2 force constants of an adsorbate by finite differences in our DFT code (110 atoms): 447 s on 16 vCPUs (AMD EPYC)."]}